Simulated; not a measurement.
{"formula": "MgSe2O6F2", "space_group": "P-3", "property": "relaxed structure and formation energy", "method": {"name": "r²SCAN+rVV10", "program": "dft", "known_error": "On layered crystals in our tests, it missed measured formation enthalpies by 0.08 eV per atom and volumes by 1.9% on average. Its competing phases and elements may have used any of our builds. Put on one zero, their energies agreed within 0.13 meV per atom in nine of ten, but about one magnetic run in fifty ended in another state."}, "notes": ["A learned potential took the relaxation's first steps, and DFT finished it. No distortion of lower symmetry was looked for, except any that an order of spins or orbitals brings, so the crystal may be unstable against one.", "The hull is built from a list of measured and predicted phases of these elements, in the same method. Most of those were relaxed by a learned potential and then loosely by DFT, which in a few left the potential's cell as it was.", "Our list of phases has no other structure of this formula, so none was compared.", "The gap in r²SCAN+rVV10 is typically 20 to 30% too narrow, by our tests."], "structure": {"cell": {"a": 5.163, "c": 6.785}, "sites": [["Mg", "1a", 0, 0, 0], ["Se", "2d", "1/3", "2/3", 0.2288], ["O", "6g", 0.0487, 0.3448, 0.1774], ["F", "2d", "1/3", "2/3", 0.481]], "relaxed_in": "r²SCAN+rVV10", "before_relaxation": {"source": "a calculated one from the Alexandria database", "space_group": "P-3", "cell": {"a": 5.33, "c": 7.216}, "sites": [["Mg", "1a", 0, 0, 0], ["Se", "2d", "1/3", "2/3", 0.2187], ["O", "6g", 0.0601, 0.3446, 0.1699], ["F", "2d", "1/3", "2/3", 0.4611]]}}, "values": {"formation_energy_eV_per_atom": -1.405, "energy_above_hull_meV_per_atom": 74, "cohesive_energy_eV_per_atom": 3.78, "band_gap_eV": 4.52, "gap_is_direct": false, "least_direct_gap_eV": 4.68, "density_g_per_cm3": 3.35, "volume_Å3_per_atom": 14.24, "magnetic_order": "none", "dimensions_of_bonding": 2, "is_polar": false, "nearest_neighbours_Å": {"Se–O": 1.61, "Se–F": 1.71, "Mg–O": 2.06}, "neighbours": {"Mg": "6 O at 2.06 Å [MgO₆ octahedron]", "Se": "3 O at 1.61 Å and 1 F at 1.71 Å", "O": "1 Se at 1.61 Å and 1 Mg at 2.06 Å", "F": "1 Se at 1.71 Å"}, "lowest_mixture_of_other_formulas": [{"formula": "SeO2", "space_group": "P4_2/mbc", "share_of_atoms": 0.545, "formation_energy_eV_per_atom": -0.753, "structure_is_from": "the Materials Project"}, {"formula": "MgF2", "space_group": "P4_2/mnm", "share_of_atoms": 0.273, "formation_energy_eV_per_atom": -3.872, "structure_is_from": "the Materials Project"}, {"formula": "O2", "space_group": "C2/m", "share_of_atoms": 0.182, "formation_energy_eV_per_atom": -0.068, "structure_is_from": "the Materials Project"}], "energy_above_that_mixture_meV_per_atom": 74}, "notes_on_the_results": {"notes": ["Through its 6 O, Mg shares corners with 6 Se. Through its 3 O and 1 F, Se shares corners with 3 Mg.", "The strongest bonds, judged by their lengths, form layers, and the shortest contact between those is F–F at 2.99 Å.", "The formation energy is relative to hcp Mg, trigonal Se, O₂ molecules and F₂ molecules.", "No moments survive from a start with parallel spins.", "The band gap is indirect, from L to Γ. The least direct gap lies at Γ."]}, "run_times": {"relaxation_and_ground_state": ["The learned potential PET-MAD, first guess at the structure, which DFT may not use (11 atoms): 18 s on 4 vCPUs (AMD EPYC).", "r²SCAN+rVV10 single point (11 atoms, 72 k-points, spin-polarised): 10 s on 4 vCPUs (AMD EPYC).", "r²SCAN+rVV10 relaxation, 2 runs (11 atoms): 9 s (294 k-points, 2 steps) and 11 s (72 k-points, 8 steps) on 16 vCPUs (AMD EPYC).", "r²SCAN+rVV10 single point with band energies, 2 runs (11 atoms, 72 k-points): 9 s (bands at 14 k-points) and 14 s (bands at 69 k-points) on 4 vCPUs (AMD EPYC).", "Together these used 8.7 vCPU-minutes."]}}